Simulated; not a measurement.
{"formula": "InGaAl2Br8", "space_group": "P-3m1", "property": "Bader charges", "method": {"name": "r²SCAN+rVV10, with Bader's analysis of the density", "program": "our DFT code", "known_error": "In our tests on over 100 crystals, our DFT code's and VASP's mean charges of an element differed by 0.01 e in the median, and by about 0.3 e at most, in perchlorates, where our DFT code's match a calculation with all the electrons."}, "notes": ["A Bader charge is not an oxidation state: in a salt it's usually smaller, and in an alloy it also counts how the atoms share the space.", "Our own script averages the atoms' charges, and gives any maximum of the density on a bond between two like atoms of a non-metal or metalloid to those atoms.", "The remaining notes are on the crystal's structure and ground state.", "The gap of a halide in r²SCAN+rVV10 is typically 25 to 35% too narrow, by our tests."], "values": {"mean_charges_e": {"In": 0.79, "Ga": 0.75, "Al": 2.36, "Br": -0.78}, "mean_basin_volumes_Å3": {"In": 33.7, "Ga": 25.2, "Al": 5.3, "Br": 41.7}}, "structure": {"cell": {"a": 7.52, "c": 9.47}, "sites": [["In", "1a", 0, 0, 0], ["Ga", "1b", 0, 0, 0.5], ["Al", "2d", "1/3", "2/3", 0.1821], ["Br", "2d", "1/3", "2/3", 0.942], ["Br", "6i", 0.1673, 0.8327, 0.271]], "relaxed_in": "r²SCAN+rVV10", "starting_structure": "a calculated one from the Alexandria database"}, "ground_state": {"method": "r²SCAN+rVV10", "program": "our DFT code", "energy_above_hull_meV_per_atom": 75, "magnetic_order": "none"}, "notes_on_the_results": {"notes": ["The basins leave out 13% of the cell, where the density is under 0.001 electrons per bohr³."]}, "run_times": {"this_property": ["Our DFT code, r²SCAN+rVV10 single point with Bader charges (12 atoms, 100 k-points): 32 s on 4 vCPUs (Intel Xeon)."]}}